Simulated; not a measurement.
{"formula": "Ca2Pt", "space_group": "P-62m", "property": "electric field gradients and quadrupole couplings", "method": {"name": "r²SCAN", "program": "dft", "known_error": "These runs use's own PAW data, which differ from the ground state's."}, "notes": ["The gradients are for atoms at rest. Vzz is the tensor's principal value of largest size. A coupling is the size of eQVzz/h, for the isotope's tabulated quadrupole moment Q (Stone, IAEA, INDC(NDS)-0833, 2021). A site's number counts its element's sites in the structure's order.", "Spin–orbit coupling is left out, which can move the gradients at and beside Pt. In our tests it moved some heavy elements' by next to nothing, and Bi's in Bi₂Se₃ by over half."], "caution": "Some of these results are doubtful; see the notes after them.", "structure": {"cell": {"a": 7.803, "c": 4.39}, "sites": [["Ca", "3f", 0.4109, 0, 0], ["Ca", "3g", 0.7426, 0, 0.5], ["Pt", "1a", 0, 0, 0], ["Pt", "2d", "1/3", "2/3", 0.5]], "relaxed_in": "r²SCAN", "starting_structure": "a calculated one from the Alexandria database"}, "values": {"sites": {"Ca1": {"Vzz_1e21_V_per_m2": -1.3, "asymmetry": 0.98, "isotope": "43Ca", "quadrupole_coupling_size_MHz": 1.29, "highest_NQR_line_MHz": 0.247}, "Ca2": {"Vzz_1e21_V_per_m2": -0.61, "asymmetry": 0.42, "isotope": "43Ca", "quadrupole_coupling_size_MHz": 0.606, "highest_NQR_line_MHz": 0.127}, "Pt1": {"Vzz_1e21_V_per_m2": 15.9, "asymmetry": 0.0, "Vzz_axis": "along c"}, "Pt2": {"Vzz_1e21_V_per_m2": -3.19, "asymmetry": 0.0, "Vzz_axis": "along c"}}}, "ground_state": {"method": "r²SCAN", "program": "dft", "energy_above_hull_meV_per_atom": 20, "magnetic_order": "none"}, "notes_on_the_results": {"notes": ["At Pt2, a coarser mesh of k-points changes the gradient by 9%.", "By Löwdin's projections in the DFT code, Pt1's d orbitals hold 9.19 electrons, and dxy + dx²−y² − (dxz + dyz)/2 − dz² is +0.01, with z along the axis of Vzz; Pt2's d orbitals hold 9.25 electrons, and dxy + dx²−y² − (dxz + dyz)/2 − dz² is −0.02, with z along the axis of Vzz. These counts move charge from anions to cations, so they compare only between sites with like neighbours, and to about 0.03 electron. A positive imbalance makes Vzz more positive, but uneven p orbitals, which aren't counted, often outweigh it.", "The gradient at Pt1 and Pt2 is what is left of large parts that cancel.", "At Ca1 and Ca2, a coarser mesh of k-points may change the gradient by up to a quarter, or by 0.04 × 10²¹ V/m² where it is small.", "We haven't compared a gradient at Pt1 and Pt2 with measurement, so the known error doesn't cover it.", "Where the asymmetry is near 1, Vzz's sign and axis say little.", "The remaining notes are on the crystal's structure and ground state.", "Another structure of this formula, one built by analogy with a form of Yb₂Pt, in space group Pnma, lies 8 meV per atom below the crystal."]}, "run_times": {"this_property": ["r²SCAN single point with electric field gradients (9 atoms, 2,299 k-points): 85 s on 4 vCPUs (Intel Xeon).", "r²SCAN single point with electric field gradients on a coarser k-mesh as a check (9 atoms, 960 k-points): 83 s on 4 vCPUs (Intel Xeon).", "r²SCAN single point (9 atoms, 539 k-points): 27 s on 4 vCPUs (AMD EPYC).", "Together these used 13 vCPU-minutes."]}}